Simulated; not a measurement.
{"formula": "Sc3In2", "space_group": "R-3m", "property": "optical response and colour of a metal", "method": {"name": "r²SCAN", "program": "dft", "known_error": "In our tests on 21 metals, its reflectance near 633 nm missed the measured one by 4 percentage points in the median, but by 19 to 28 in copper, TiN and AuAl₂, and in an earlier test by 38 in VN."}, "notes": ["The spectrum is that of independent particles, without local fields or spin–orbit coupling. The free electrons' damping isn't calculated, but taken as 0.1 eV. The transitions between bands are smeared by 0.1 eV, and their lifetimes, which would smooth peaks and dips, are left out.", "A reflectance is a flat surface's at normal incidence, and the colour is that of its mirror reflection in daylight. They and ε are means over polarisations. The film is free-standing and has that mean ε, and the sunlight is AM1.5G. The sphere is far smaller than the wavelength, and a value for a range is a mean over photon energy. The dip is the lowest clear local minimum from 390 to 750 nm, and its place is only rough.", "The lowest plasmon is taken as the first energy at which ε₁ rises through zero with an ε₂ under 2, or under 5 if that zero is sharp. The strongest peak of energy loss can lie far higher. Over 8 eV ε₁ often grazes zero, so the plasmon can be many eV wide, and another zero could have counted. Its energy hasn't been tested against measurement."], "values": {"unscreened_plasma_energy_of_free_electrons_eV": 3.23, "least_unscreened_plasma_energy_over_polarisations_eV": 2.95, "polarisation_of_plasmon_and_onset": "along c", "lowest_plasmon_eV": 12.98, "interband_onset_eV": null, "reflectance_percent": {"450 nm": 50, "550 nm": 49, "633 nm": 46, "650 nm": 46}, "permittivity_at_633_nm": {"ε1": 5.1, "ε2": 16}, "dip_in_reflectance": {"wavelength_nm": 660, "reflectance_percent": 46}, "interband_ε2": {"0.5 eV": 50, "0.75 eV": 33, "1 eV": 26, "1.25 eV": 26, "1.5 eV": 18, "2 eV": 17, "3 eV": 14, "5 eV": 9.7}, "colour_CIELAB": {"L*": 75, "a*": -1, "b*": -2, "C*": 2}, "sunlight_absorbed_by_an_opaque_piece_percent": 47, "daylight_through_a_10_nm_film_percent": 26, "width_of_hyperbolic_range_eV": 0.0, "absorption_of_a_small_sphere_in_water_um2_per_um3": {"400 to 700 nm": 15, "700 to 1350 nm": 6.6}, "mean_interband_ε2_from_800_to_2500_nm": 29}, "structure": {"cell": {"a": 4.935, "c": 16.292}, "sites": [["Sc", "3a", 0, 0, 0], ["Sc", "6c", 0, 0, 0.2075], ["In", "6c", 0, 0, 0.4087]], "relaxed_in": "r²SCAN", "starting_structure": "a calculated one from the Alexandria database"}, "ground_state": {"method": "r²SCAN", "program": "dft", "energy_above_hull_meV_per_atom": 48, "magnetic_order": "none"}, "notes_on_the_results": {"notes": ["The free electrons' plasma energy is 3.23 eV (2.9 across c and 3.7 along c). The plasmon is given for light polarised along c, where the crystal conducts best. That polarisation's ε₁ first rises through zero at 1.63 eV, but with an ε₂ of 13 that is too damped to count as a plasmon. The lowest zero that is sharp, or has little loss, is the plasmon at 12.98 eV.", "Up to 8 eV, the mean ε₂ of the transitions between bands has local peaks of 50 at 0.5 eV and 10 at 5.1 eV. For light polarised along c, the ε₂ of the transitions between bands is already over 1 at 0.3 eV, the lowest energy that is looked at, so no onset is given. A clear window, in which it stays under 1 just above the plasmon, is looked for only where the plasmon lies under 5 eV.", "The absorption of a small sphere of it in water has no strong, clear peak between 0.5 and 5 eV, but rises to 50 μm² per μm³ by 5 eV. The sphere's plasmon needs ε₁ near −3.5 and a small ε₂.", "From 0.79 eV to 1.43 eV, ε₁ is negative for one polarisation and positive for another, and that is the widest of several such stretches. But to count as hyperbolic it has to be larger in size than ε₂ in both, and no such range is 0.05 eV wide. Within that stretch it comes nearest at 1.25 eV, where ε is 6.6 + 26i across c and −7.0 + 27i along c.", "The remaining notes are on the crystal's structure and ground state.", "Another structure of this formula, one built by analogy with a form of Sc₃Ga₂, in space group I4/mcm, lies 19 meV per atom below the crystal."]}, "run_times": {"this_property": ["r²SCAN single point with independent-particle optics (5 atoms, 675 k-points, 79 bands, k·p interpolation between the k-points): 52 s on 4 vCPUs (Intel Xeon)."]}}